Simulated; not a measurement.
{"formula": "Ta2CrCo3", "space_group": "R-3m", "property": "magnetocrystalline anisotropy and orbital moments", "method": {"name": "r²SCAN with spin–orbit coupling, in the projected form, by second variation, summed by tetrahedra, without the spins' canting", "program": "dft", "known_error": "On 20 ferromagnetic metals in our tests, given their measured structures and orders, it had the measured easy direction for 16 and the anisotropy constant within a factor of two for 10, but another order can reverse its sign. r²SCAN has no unique form for spins that can tilt. On 60 random magnets with small cells, in the DFT code but with smearing, older PAW data and coarser k-meshes, the spin–orbit part in its multicollinear form, which we trust less, differed from the projected form's by a median of 21%, and had the other sign for 6."}, "notes": ["With so heavy an element, second variation can be a third off a self-consistent result.", "The anisotropy is for 0 K, and includes the dipolar energy. We haven't tested the orbital moments against measurements.", "The remaining notes are on the crystal's structure and ground state.", "r²SCAN puts the magnetic metals Cr, Fe and Co too low in energy beside many of their compounds, so one that has been made can seem unstable, most of all where that element is among its competing phases.", "r²SCAN can give a metal moments that are too large, or that the real one lacks, and can choose the wrong order."], "values": {"anisotropy_constant_MJ_per_m3": -4.68, "anisotropy_energy_meV_per_magnetic_atom": -0.57, "easy_plane_at_right_angles_to": "c", "direction_is_clear_of_the_k_point_error": true, "field_that_turns_it_out_of_the_plane_T": 15, "spin_magnetisation_T": 0.8, "orbital_moments_μB": {"spins along c": {"Ta": -0.021, "Cr": -0.037, "Co": 0.115}, "spins along a": {"Ta": -0.023, "Cr": -0.019, "Co": 0.114}}}, "structure": {"cell": {"a": 4.814, "c": 11.769}, "sites": [["Ta", "6c", 0, 0, 0.3738], ["Cr", "3a", 0, 0, 0], ["Co", "9d", 0.5, 0, 0.5]], "relaxed_in": "r²SCAN", "starting_structure": "a calculated one from the Alexandria database"}, "ground_state": {"method": "r²SCAN", "program": "dft", "energy_above_hull_meV_per_atom": 80, "magnetic_order": "ferromagnetic"}, "notes_on_the_results": {"notes": ["Spin–orbit coupling is added to the collinear state by second variation. In r²SCAN the spin moments within atomic spheres are Ta −0.13, Cr 1.62, Co 1.44 μB. The magnetic atoms are taken to be those of Cr and Co.", "The spins lie in the plane at right angles to c. Along c they cost 0.57 meV per magnetic atom more, so K = −4.68 MJ/m³, to within about 0.48 from the k-points and how they are summed.", "In meV per magnetic atom, the energy along a less that along c is made of −0.46 from spin–orbit coupling in second variation with smearing, −0.12 from removing the smearing and +0.00 from the dipolar fields between the atoms (without a sample's shape). Half the change in each element's spin–orbit energy is Ta −0.51, Cr −0.07, Co +0.04. That splits what two elements cause together equally between them, and would add up to the first part if second order were exact.", "Orbital moments are means over a site's atoms, projected on orthogonalised (Löwdin) atomic orbitals, in second variation, and positive where parallel to the atom's spin.", "As a magnet it has no easy axis, and so no magnetic hardness.", "The dipolar part is summed over the spin density of the run without spin–orbit coupling. It leaves out each atom's field on itself, taking an atom to be all the points that lie nearest to it.", "In its projected form, r²SCAN sees the spin density only along the direction that is being tested, so a tilt of the spins away from that direction has no exchange field. Symmetry lets the spins cant when they lie along some of these directions. The projected form leaves out the energy of that canting, which can exceed the whole anisotropy, and reverse its sign.", "The finest k-mesh has 13,824 points. The directions' energies are summed on it by tetrahedra, which have no smearing but converge more slowly with the k-mesh. The density, the spin and orbital moments and the elements' shares have a Gaussian smearing of 0.1 eV. The PAW data and the cutoff, of 561 eV, are the defaults of the DFT code."]}, "run_times": {"this_property": ["r²SCAN single point (6 atoms, 8×8×8 k-mesh, spin-polarised): 44 s on 4 vCPUs (Intel Xeon).", "NumPy and SciPy, dipolar sum over the spin density: 3 s on 4 vCPUs (Intel Xeon).", "r²SCAN single point with force-theorem magnetic anisotropy, continued from the converged state, 2 runs (6 atoms, 8×8×8 k-mesh, spin-polarised): 4.7 min (16×16×16 k-mesh for the non-self-consistent bands) and 7.5 min (24×24×24 k-mesh for the non-self-consistent bands) on 4 vCPUs (Intel Xeon).", "Together these used 52 vCPU-minutes."]}}